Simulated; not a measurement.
{"formula": "BaRuRhGe2", "space_group": "I-4m2", "property": "surface energy and work function", "of": {"face": "(1 0 1)", "terminations": ["half a plane of Ba, with Ru at 1.00 Å beneath it as cut", "half a plane of Ba, with Rh at 1.01 Å beneath it as cut"]}, "method": {"name": "r²SCAN on a slab", "program": "dft", "known_error": "In our r²SCAN tests, work functions were 0.2 eV too low on average and up to 0.7 (37 faces of 16 crystals), and five elements' mean surface energies within 21% of measurement; compounds' are untested."}, "notes": ["The surface stress is rough: in our test on one face of a metal, it went from 0.8 to 1.9 N/m with the mesh and the thickness.", "The cut leaves half of one plane on each side, and a face that ends in a whole plane can have very different values.", "The cut breaks 15.2 Ba–Ge (3.49 Å), 7.6 Ba–Rh (3.58 Å), 7.6 Ba–Ru (3.58 Å), 7.6 Ru–Rh (3.03 Å), 3.8 Rh–Ge (2.43 Å) and 3.8 Ru–Ge (2.43 Å) bonds per nm², for the two new faces together.", "The slab's two sides differ, so its energy and stress are their means, and any pair of numbers is in the order of the terminations.", "The slab is bare and stoichiometric. A learned potential (PET-OMat) chose its cut and starting positions, from which r²SCAN relaxed it, with its middle held. A reconstruction may have been missed, and no other thickness was tried."], "values": {"mean_surface_energy_J_per_m2": 1.46, "work_function_eV": [2.7, 2.55], "mean_tensile_surface_stress_averaged_over_directions_N_per_m": 0.8, "outer_atoms_move_out_from_slab_middle_A": [{"Ba": -0.08}, {"Ba": -0.14}]}, "structure": {"cell": {"a": 4.291, "c": 11.485}, "sites": [["Ba", "2a", 0, 0, 0], ["Ru", "2c", 0, 0.5, 0.25], ["Rh", "2d", 0, 0.5, 0.75], ["Ge", "4e", 0, 0, 0.349]], "relaxed_in": "r²SCAN", "starting_structure": "a calculated one from the Alexandria database", "slab": {"atoms": 40, "thickness_A": 16.1, "surface_cell": {"a": 6.49, "b": 8.58, "gamma": 70.7}}}, "ground_state": {"method": "r²SCAN", "program": "dft", "energy_above_hull_meV_per_atom": 0, "magnetic_order": "none"}, "notes_on_the_results": {"notes": ["Another cut of this face gives 1.37 J/m², as the mean of its two sides."]}, "run_times": {"this_property": ["The learned potential PET-OMat, first guess at the structure, which DFT may not use (5 atoms): 11 s on 4 vCPUs (AMD EPYC).", "The learned potential PET-OMat, screening and relaxations of candidate slabs, 3 runs (at most 112 atoms): from 33 s (1 face) to 2.2 min (12 faces) on 16 vCPUs (AMD EPYC), summing to 3.5 min.", "r²SCAN relaxation in a fixed cell, 4 runs (cell with vacuum): from 43 s (20 atoms, 81 k-points, 5 steps) to 94 s (30 atoms, 36 k-points, 5 steps) on 16 vCPUs, summing to 4.5 min.", "r²SCAN single point, 6 runs: from 36 s (10 atoms, 972 k-points) to 87 s (40 atoms, 63 k-points, cell with vacuum) on 16 vCPUs, summing to 5.0 min.", "r²SCAN single point, 2 runs (5 atoms): 1.8 min (2,873 k-points) and 2.4 min (2,093 k-points) on 4 vCPUs (Intel Xeon).", "Together these used 3.7 vCPU-hours.", "These runs were for 4 cuts of its faces together."]}}